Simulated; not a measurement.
{"formula": "MgHfAuIn", "space_group": "P4mm", "property": "Bader charges", "method": {"name": "r²SCAN, with Bader's analysis of the density", "program": "our DFT code", "known_error": "In our tests on over 100 crystals, our DFT code's and VASP's mean charges of an element differed by 0.01 e in the median, and by about 0.3 e at most, in perchlorates, where our DFT code's match a calculation with all the electrons."}, "notes": ["A Bader charge is not an oxidation state: in a salt it's usually smaller, and in an alloy it also counts how the atoms share the space.", "Our own script averages the atoms' charges, and gives any maximum of the density on a bond between two like atoms of a non-metal or metalloid to those atoms.", "Electrons between the atoms, as in an electride, count as an atom's unless the density has a maximum there.", "The values leave out spin–orbit coupling."], "values": {"mean_charges_e": {"Mg": 1.57, "Hf": 1.21, "Au": -1.79, "In": -0.99}, "mean_basin_volumes_Å3": {"Mg": 6.3, "Hf": 16.5, "Au": 28.1, "In": 29.2}}, "structure": {"cell": {"a": 3.228, "c": 7.696}, "sites": [["Mg", "1a", 0, 0, 0], ["Hf", "1a", 0, 0, 0.448], ["Au", "1b", 0.5, 0.5, 0.2118], ["In", "1b", 0.5, 0.5, 0.7198]], "relaxed_in": "r²SCAN", "starting_structure": "a calculated one from the Alexandria database"}, "ground_state": {"method": "r²SCAN", "program": "our DFT code", "energy_above_hull_meV_per_atom": 66, "magnetic_order": "none"}, "run_times": {"this_property": ["Our DFT code, r²SCAN single point with Bader charges (4 atoms, 2,700 k-points): 33 s on 4 vCPUs (AMD EPYC)."]}}